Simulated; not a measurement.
{"formula": "Mg3TeSe2", "space_group": "Cc", "property": "orbital make-up of the electronic states", "method": {"name": "r²SCAN+rVV10, with Löwdin's projections of the states", "program": "our DFT code", "known_error": "In our tests on 61 crystals, our DFT code and VASP agreed within 0.05 eV on a centre and 1 point on a share nine times in ten, but another choice of orbitals often changes a share by 10 to 60% of itself, and typically moves a centre by 0.1 eV, or by 0.3 for an early metal's d and 0.7 for a metal's p."}, "notes": ["Our DFT code projects the states on free atoms' orbitals, made orthogonal by Löwdin's method, and our own script averages over energy, so counts and shares are approximate.", "A shell's centre is the mean energy of the middle 80% of its filled states, over all its element's atoms, and its marks are the means around their 10% and 90% points. Its count includes its share of the bonds, so a formally empty shell has one too.", "Energies are from the valence-band top, and states are counted down to −17 eV. A shell may have gaps between its marks, so its centre is a mean and needn't be a level. Weight in a distant band can pull a mark far out, and the centre too.", "The shares of the highest filled and the lowest empty state are means over any states that are degenerate with them. Those within 0.3 eV can differ, since a flatter band nearby can outweigh that state.", "These states are calculated without spin–orbit coupling, which would split Se 4p and Te 5p.", "The remaining notes are on the crystal's structure and ground state.", "The gap in r²SCAN+rVV10 is typically 20 to 30% too narrow, by our tests.", "With spin–orbit coupling a gap in r²SCAN+rVV10 is usually too narrow, so it needn't be nearer the real one than the gap without."], "caution": "Some of these results are doubtful; see the notes after them.", "values": {"filled_shells": {"Te 5s": {"electrons_per_atom": 1.9, "centre_eV": -9.68, "lower_mark_eV": -9.8, "upper_mark_eV": -9.0}, "Te 5p": {"electrons_per_atom": 5.4, "centre_eV": -1.11, "lower_mark_eV": -2.9, "upper_mark_eV": -0.3}, "Se 4p": {"electrons_per_atom": 5.4, "centre_eV": -1.83, "lower_mark_eV": -3.1, "upper_mark_eV": -0.7}}, "shares_within_0.3_eV_of_the_valence_band_top_percent": {"Te 5p": 67, "Se 4p": 29, "the rest": 3}, "shares_within_0.3_eV_of_the_conduction_band_bottom_percent": {"Te 5s": 9, "Se 4p": 3, "Te 5p": 2, "the rest": 86}, "shares_of_the_highest_filled_state_percent": {"Te 5p": 73, "Se 4p": 25, "the rest": 3}, "shares_of_the_lowest_empty_state_percent": {"Te 5s": 10, "the rest": 90}}, "structure": {"cell": {"a": 7.461, "b": 12.939, "c": 7.452, "beta": 109.3}, "sites": [["Mg", "4a", 0, 0.0824, 0], ["Mg", "4a", 0.0262, 0.239, 0.5018], ["Mg", "4a", 0.031, 0.4057, 0.0222], ["Te", "4a", 0.3934, 0.086, 0.1308], ["Se", "4a", 0.3928, 0.2544, 0.6339], ["Se", "4a", 0.3947, 0.4175, 0.1332]], "relaxed_in": "r²SCAN+rVV10", "starting_structure": "a calculated one from the Alexandria database"}, "ground_state": {"method": "r²SCAN+rVV10", "program": "our DFT code", "energy_above_hull_meV_per_atom": 27, "magnetic_order": "none"}, "notes_on_the_results": {"notes": ["The rest of the states lies in shells that aren't named, such as most elements' outer s, or in no orbital, as between the atoms. At the conduction-band bottom it is so large that the named shells are a poor description. Most metals' empty p shells aren't projected on, so their neighbours' counts and shares take in part of that weight."]}, "run_times": {"this_property": ["Our DFT code, r²SCAN+rVV10 single point with density of states (12 atoms, 4×4×4 k-mesh, 648-point k-mesh for the density of states): 46 s on 16 vCPUs (AMD EPYC)."]}}